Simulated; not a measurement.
{"material": "amorphous SiO₂/largely crystalline HfO₂ with an oxide layer of 75% V and 25% Be", "family": "dipole layers between amorphous silica and largely crystalline hafnia", "design": {"dopant": "Be", "codopant": "V", "share": 75}, "added_cations_1e14_per_cm2": {"Be": 1.81, "V": 5.44}, "method": "Learned potentials made this structure. NEP89 quenched the two films, and PET-MAD relaxed them, and then, with every mass set to 25 u, melted the middle of the stack at 5000 K, held it at 3200 K for 4.5 ps, cooled it to 1400 K in 9 ps and then to 100 K, and relaxed it. r²SCAN at 500 eV (PAW, Γ point, dipole correction) then relaxed it for up to 12 steps, towards 0.12 eV/Å. Atoms tagged 0 stayed where the potentials put them, and those tagged 2 moved as one body. The undoped stacks' and crystalline oxides' values were calculated beforehand in the DFT code, with the same PAW files. A threshold shift is the vacuum step of a blank, which is the same stack with a layer of HfO₂, less this stack's.", "check_against_measurements": "This method missed its check: for six elements, differences between mean shifts were 0.32 V off, where 0.25 was allowed and predicting no change gives 0.44. That supports a large change's direction, and not its size. The other quantities are unchecked. No measured shift was compared for Be. No measured shift was compared for V.", "limits": "There is no silicon channel, gate metal or fixed charge, and the layer was put at the interface by hand. The potentials have no explicit long-range electrostatics. PET-MAD's energies favour large dipoles more than r²SCAN's do, so it probably exaggerates differences between layers. The slab's free faces can set its gap. The melt's height is fixed by an assumed volume for each oxide, which the added thickness mostly repeats.", "note": "This is one small glass. Its step scatters from glass to glass by 0.6 to 1.2 V, depending on the layer, so only the mean of many is a prediction. A state's shares are as the DFT code divides it among the atoms, and another division would give other shares.", "zero_of_the_shifts": "The blank only adds HfO₂ to HfO₂, which should shift nothing, yet its vacuum step lies 0.26 ± 0.05 V from that of the stack with no layer, for an unknown cause. So the zero of these shifts is unsure by about that much, and those from the blank were mostly more negative than the measured ones.", "threshold_shift_of_all_cells_V": {"mean": 0.0, "standard_error": 0.072, "cells": 127, "mean_from_the_stack_with_no_layer": 0.265}, "r2SCAN": {"vacuum_step_hafnia_less_silica_eV": -1.78, "slab_gap_eV": 1.699, "highest_filled_state_shares": {"O": 0.92, "Si": 0.0, "Hf": 0.08, "V": 0.01, "Be": 0.0}, "lowest_empty_state_shares": {"O": 0.28, "Si": 0.0, "Hf": 0.02, "V": 0.7, "Be": 0.0}, "threshold_shift_V": -0.078, "largest_force_left_eV_per_angstrom": 0.063, "dopants": {"Be": {"effective_coordination_number": 3.75, "oxygen_bond_angstrom": 1.647, "share_of_its_oxygens_on_Si": 0.0, "share_of_its_oxygens_on_Hf": 1.0}, "V": {"effective_coordination_number": 3.8, "oxygen_bond_angstrom": 1.716, "share_of_its_oxygens_on_Si": 0.09, "share_of_its_oxygens_on_Hf": 0.78}}, "Si_O_Si_bridges": 47, "oxygens_on_one_Si": 2, "O_O_bonds": 0}, "structure_from_the_learned_potentials": {"cell_angstrom": [10.5, 10.5, 30.0], "elements": "O O Si O Si O O O O O Si Si O O O O O O O Si O O Si O O O O O Si O O O O Si O Si O Si O O Si O O O Si O O O Si O Si Si Si Si Si O O O O O O O O O Si Si Si Si O Si O Si Hf O O O Hf Hf O O O O O O Hf Hf O O O O O O O O O O O O O O O Hf Hf O O Hf Hf O O Hf Hf O O O Hf O O Hf Hf Hf O Hf O O O O O Hf O O Hf Hf O Hf O O O O Hf Hf O O Hf Hf V O O V O O O O O O Be O O O V O O O V Be O V O O V", "tags": "0001001101111000001110110011010100000101011001001011111111001111100000001122122121212221211112212222221121111222212211221121211222112111121211121111111111111111111111111", "positions_angstrom": [[3.497, 2.172, 6.562], [4.709, 10.22, 8.889], [0.591, 2.062, 8.924], [7.457, 2.57, 9.602], [2.102, 1.363, 6.572], [1.678, 7.81, 5.464], [0.622, 2.134, 10.535], [3.26, 3.675, 11.668], [9.574, 1.588, 8.58], [8.615, 0.418, 10.741], [6.986, 4.036, 10.028], [9.498, 5.202, 11.656], [5.778, 3.959, 11.09], [1.025, 2.388, 5.906], [9.637, 4.157, 6.655], [4.038, 8.484, 6.116], [7.383, 0.137, 8.531], [5.687, 0.768, 6.722], [4.721, 8.375, 11.036], [4.51, 4.678, 11.776], [10.337, 5.996, 10.502], [10.448, 8.305, 9.197], [4.605, 1.01, 9.861], [8.193, 4.678, 10.861], [1.365, 6.654, 7.844], [8.922, 6.267, 8.275], [8.276, 7.659, 10.524], [2.335, 7.787, 10.109], [2.509, 8.99, 6.222], [8.65, 9.21, 12.68], [2.26, 10.498, 5.697], [3.27, 1.212, 10.751], [4.19, 7.248, 8.493], [8.236, 1.189, 9.399], [9.948, 6.637, 5.929], [6.011, 10.142, 7.863], [7.526, 5.428, 6.235], [3.893, 7.343, 10.105], [5.747, 3.474, 6.637], [5.358, 9.796, 13.125], [4.978, 2.168, 7.176], [9.001, 6.4, 12.685], [10.279, 3.916, 12.301], [4.911, 2.234, 8.819], [9.001, 5.64, 6.784], [6.603, 7.527, 12.642], [5.216, 6.1, 6.597], [1.629, 1.094, 8.12], [0.331, 2.37, 12.121], [0.963, 3.523, 8.284], [5.146, 8.277, 12.617], [9.471, 7.055, 9.588], [5.726, 0.753, 12.567], [3.19, 2.129, 12.121], [8.148, 7.719, 12.166], [4.125, 5.939, 10.861], [4.784, 4.896, 13.38], [1.752, 2.026, 12.842], [6.573, 4.87, 8.69], [2.074, 9.091, 7.775], [7.27, 1.025, 12.991], [5.788, 0.83, 10.946], [9.828, 1.276, 12.794], [4.519, 1.761, 13.019], [8.598, 0.317, 12.34], [6.244, 4.941, 7.082], [4.938, 7.596, 7.124], [1.471, 7.997, 8.77], [6.199, 8.6, 7.397], [1.042, 6.544, 6.246], [1.518, 5.007, 5.962], [0.704, 3.779, 6.681], [6.422, 9.12, 20.404], [2.751, 9.695, 14.903], [6.407, 6.552, 22.721], [9.907, 4.029, 22.531], [10.106, 9.332, 20.306], [8.157, 5.436, 23.013], [8.153, 9.316, 24.467], [8.548, 2.877, 15.6], [6.407, 4.027, 22.529], [7.982, 5.005, 20.864], [2.907, 6.551, 22.722], [1.188, 5.121, 20.912], [4.656, 5.437, 23.013], [1.155, 0.189, 22.999], [8.16, 6.877, 24.533], [2.712, 0.426, 19.084], [9.906, 1.308, 22.713], [4.033, 2.417, 20.832], [6.144, 8.082, 18.563], [3.438, 3.176, 15.351], [6.618, 5.559, 18.348], [4.654, 9.316, 24.471], [4.657, 6.876, 24.536], [9.379, 3.913, 18.324], [6.404, 9.28, 22.517], [4.655, 4.063, 24.482], [9.907, 6.554, 22.711], [4.654, 1.621, 24.528], [9.907, 9.283, 22.515], [6.407, 8.026, 24.103], [8.076, 7.07, 18.283], [4.911, 5.071, 20.698], [2.907, 9.277, 22.517], [9.87, 4.438, 20.274], [7.651, 4.138, 17.177], [8.325, 8.218, 20.003], [9.766, 0.33, 16.103], [1.156, 5.437, 23.012], [9.907, 8.024, 24.098], [1.157, 4.063, 24.484], [1.156, 1.62, 24.53], [1.014, 5.187, 17.178], [2.907, 8.026, 24.104], [2.906, 1.304, 22.711], [2.995, 5.494, 18.788], [4.655, 1.4, 19.24], [9.907, 2.77, 24.111], [6.406, 2.769, 24.109], [6.514, 0.132, 18.999], [5.962, 9.75, 17.047], [8.155, 4.062, 24.485], [4.804, 7.822, 20.73], [2.905, 4.027, 22.528], [4.009, 5.402, 16.22], [3.302, 8.011, 18.73], [4.655, 0.188, 22.997], [1.152, 6.876, 24.533], [6.406, 1.304, 22.715], [2.997, 3.972, 20.392], [2.619, 3.961, 17.09], [8.156, 1.621, 24.531], [2.907, 9.206, 20.375], [8.999, 2.473, 20.364], [4.684, 10.371, 20.764], [1.208, 10.417, 20.974], [1.155, 9.315, 24.47], [1.557, 7.027, 18.138], [8.156, 0.19, 22.998], [2.24, 7.48, 16.298], [6.482, 2.66, 20.022], [4.776, 6.559, 19.183], [2.906, 2.77, 24.107], [9.65, 9.032, 16.347], [3.747, 3.119, 18.475], [10.07, 8.245, 15.059], [3.361, 8.269, 15.189], [9.934, 6.192, 18.974], [7.063, 0.476, 15.784], [7.985, 8.594, 16.877], [7.88, 1.976, 17.886], [4.021, 7.616, 13.578], [8.711, 5.746, 16.758], [6.483, 4.23, 20.931], [8.102, 0.124, 20.864], [6.118, 3.877, 15.821], [1.198, 2.774, 19.931], [7.791, 1.581, 19.74], [1.391, 2.189, 17.418], [10.488, 8.43, 17.74], [4.691, 0.633, 17.352], [8.395, 1.379, 16.285], [10.014, 5.198, 17.634], [4.865, 8.477, 16.066], [1.211, 1.388, 18.889], [1.146, 8.083, 20.033], [10.239, 0.421, 18.951], [4.647, 4.337, 15.081]]}, "structure_after_r2SCAN": {"cell_angstrom": [10.5, 10.5, 30.0], "elements": "O O Si O Si O O O O O Si Si O O O O O O O Si O O Si O O O O O Si O O O O Si O Si O Si O O Si O O O Si O O O Si O Si Si Si Si Si O O O O O O O O O Si Si Si Si O Si O Si Hf O O O Hf Hf O O O O O O Hf Hf O O O O O O O O O O O O O O O Hf Hf O O Hf Hf O O Hf Hf O O O Hf O O Hf Hf Hf O Hf O O O O O Hf O O Hf Hf O Hf O O O O Hf Hf O O Hf Hf V O O V O O O O O O Be O O O V O O O V Be O V O O V", "tags": "0001001101111000001110110011010100000101011001001011111111001111100000001122122121212221211112212222221121111222212211221121211222112111121211121111111111111111111111111", "positions_angstrom": [[3.497, 2.172, 6.562], [4.709, 10.22, 8.889], [0.591, 2.062, 8.924], [7.497, 2.583, 9.607], [2.102, 1.363, 6.572], [1.678, 7.81, 5.464], [0.644, 2.135, 10.536], [3.298, 3.756, 11.85], [9.574, 1.588, 8.58], [8.65, 0.407, 10.728], [6.997, 4.036, 10.016], [9.5, 5.203, 11.655], [5.732, 3.881, 10.991], [1.025, 2.388, 5.906], [9.637, 4.157, 6.655], [4.038, 8.484, 6.116], [7.383, 0.137, 8.531], [5.687, 0.768, 6.722], [4.759, 8.369, 11.012], [4.575, 4.715, 11.721], [10.328, 5.967, 10.477], [10.448, 8.305, 9.197], [4.609, 1.021, 9.853], [8.142, 4.713, 10.918], [1.365, 6.654, 7.844], [8.922, 6.267, 8.275], [8.31, 7.676, 10.525], [2.342, 7.812, 10.112], [2.509, 8.99, 6.222], [8.7, 9.233, 12.696], [2.26, 10.498, 5.697], [3.299, 1.299, 10.762], [4.19, 7.248, 8.493], [8.236, 1.189, 9.399], [9.948, 6.637, 5.929], [6.011, 10.142, 7.863], [7.526, 5.428, 6.235], [3.895, 7.359, 10.089], [5.747, 3.474, 6.637], [5.491, 9.822, 13.063], [4.978, 2.168, 7.176], [9.065, 6.424, 12.687], [10.285, 3.914, 12.286], [4.911, 2.234, 8.819], [9.001, 5.64, 6.784], [6.676, 7.538, 12.619], [5.216, 6.1, 6.597], [1.629, 1.094, 8.12], [0.366, 2.376, 12.118], [0.963, 3.523, 8.284], [5.246, 8.311, 12.568], [9.481, 7.052, 9.576], [5.788, 0.795, 12.52], [3.234, 2.174, 12.157], [8.218, 7.742, 12.16], [4.125, 5.938, 10.801], [5.122, 5.096, 13.214], [1.783, 2.05, 12.855], [6.573, 4.87, 8.69], [2.074, 9.091, 7.775], [7.324, 1.1, 12.925], [5.815, 0.835, 10.906], [9.877, 1.271, 12.801], [4.574, 1.764, 13.006], [8.64, 0.334, 12.323], [6.244, 4.941, 7.082], [4.938, 7.596, 7.124], [1.471, 7.997, 8.77], [6.199, 8.6, 7.397], [1.042, 6.544, 6.246], [1.518, 5.007, 5.962], [0.704, 3.779, 6.681], [7.089, 9.409, 20.183], [3.157, 9.994, 14.878], [7.079, 6.846, 22.498], [10.579, 4.324, 22.308], [10.74, 9.637, 20.068], [8.829, 5.731, 22.79], [8.825, 9.61, 24.243], [9.162, 3.195, 15.358], [7.079, 4.322, 22.306], [8.65, 5.271, 20.646], [3.579, 6.846, 22.499], [1.859, 5.426, 20.676], [5.328, 5.732, 22.79], [1.827, 0.484, 22.775], [8.832, 7.171, 24.31], [3.371, 0.723, 18.873], [10.578, 1.603, 22.49], [4.683, 2.679, 20.616], [6.791, 8.382, 18.332], [4.097, 3.392, 15.254], [7.293, 5.873, 18.126], [5.326, 9.611, 24.247], [5.329, 7.171, 24.313], [9.992, 4.206, 18.114], [7.076, 9.574, 22.294], [5.327, 4.357, 24.259], [10.579, 6.849, 22.488], [5.326, 1.916, 24.304], [10.579, 9.577, 22.292], [7.079, 8.321, 23.88], [8.761, 7.406, 18.055], [5.591, 5.343, 20.475], [3.579, 9.572, 22.293], [10.53, 4.699, 20.059], [8.306, 4.479, 16.933], [8.964, 8.5, 19.808], [10.384, 0.645, 15.954], [1.827, 5.732, 22.788], [10.579, 8.319, 23.875], [1.829, 4.358, 24.26], [1.828, 1.915, 24.306], [1.639, 5.44, 17.058], [3.579, 8.32, 23.88], [3.578, 1.598, 22.488], [3.659, 5.77, 18.599], [5.34, 1.7, 19.023], [10.578, 3.065, 23.888], [7.078, 3.064, 23.886], [7.2, 0.414, 18.757], [6.572, 10.014, 16.82], [8.827, 4.357, 24.262], [5.532, 8.078, 20.54], [3.577, 4.322, 22.304], [4.518, 5.706, 16.015], [3.919, 8.278, 18.617], [5.327, 0.482, 22.774], [1.824, 7.17, 24.31], [7.078, 1.599, 22.492], [3.671, 4.256, 20.187], [3.235, 4.238, 16.929], [8.828, 1.915, 24.308], [3.545, 9.532, 20.175], [9.665, 2.741, 20.14], [5.349, 10.65, 20.525], [1.847, 10.742, 20.736], [1.827, 9.61, 24.246], [2.129, 7.24, 18.129], [8.828, 0.485, 22.774], [2.689, 7.812, 16.308], [7.146, 2.939, 19.796], [5.444, 6.858, 18.984], [3.578, 3.064, 23.884], [10.279, 9.358, 16.213], [4.413, 3.412, 18.274], [10.778, 8.575, 14.951], [3.77, 8.568, 15.174], [10.59, 6.462, 18.807], [7.673, 0.773, 15.572], [8.592, 8.892, 16.607], [8.502, 2.288, 17.645], [4.144, 7.714, 13.593], [9.401, 6.072, 16.556], [7.156, 4.526, 20.712], [8.765, 0.418, 20.636], [6.737, 4.284, 15.601], [1.859, 3.078, 19.713], [8.46, 1.866, 19.484], [2.033, 2.448, 17.21], [10.945, 8.693, 17.699], [5.331, 0.914, 17.142], [9.001, 1.691, 16.04], [10.643, 5.476, 17.455], [5.358, 8.767, 15.914], [1.866, 1.673, 18.687], [1.777, 8.377, 19.92], [10.881, 0.736, 18.721], [5.204, 4.623, 14.918]]}, "run_times": ["melt and quench of 2 cells with the learned potential PET-MAD, 64 runs (169 atoms): 3,076 to 5,686 s each on 4 vCPUs (AMD EPYC, Intel Xeon).", "r²SCAN relaxation, 127 runs (169 atoms): 107 to 1,197 s each on 16 vCPUs (AMD EPYC, Intel Xeon).", "HSE06 single point, 4 runs (169 atoms): 589 to 665 s each on 16 vCPUs (AMD EPYC)."]}